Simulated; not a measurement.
{"formula": "Sr2CaIr", "space_group": "Pnma", "property": "Mössbauer parameters", "of": {"nucleus": "193Ir"}, "method": {"name": "r²SCAN", "program": "dft", "known_error": "These runs use's own PAW data, which differ from the ground state's."}, "notes": ["Spin–orbit coupling is left out, which can move the gradients at and beside Ir. In our tests it moved some heavy elements' by next to nothing, and Bi's in Bi₂Se₃ by over half."], "structure": {"cell": {"a": 7.899, "b": 9.842, "c": 6.918}, "sites": [["Sr", "8d", 0.1646, 0.0697, 0.1722], ["Ca", "4c", 0.0558, 0.25, 0.6647], ["Ir", "4c", 0.3727, 0.25, 0.4798]], "relaxed_in": "r²SCAN", "starting_structure": "a calculated one from the Alexandria database"}, "values": {"sites": {"Ir": {"isomer_shift_mm_per_s": 2.16, "quadrupole_splitting_mm_per_s": 0.92, "Vzz_1e21_V_per_m2": 5.83, "asymmetry": 0.34, "Vzz_axis": "at 19° to its shortest bond (to Ca)"}}}, "ground_state": {"method": "r²SCAN", "program": "dft", "energy_above_hull_meV_per_atom": 37, "magnetic_order": null}, "notes_on_the_results": {"notes": ["The parameters are for atoms at rest. Velocities are for the γ ray of 73 keV. The splitting has the sign of eQVzz, for the ground level's tabulated quadrupole moment Q of +751 mb (Stone, IAEA, INDC(NDS)-0833, 2021).", "By Löwdin's projections in the DFT code, Ir's d orbitals hold 8.38 electrons, and dxy + dx²−y² − (dxz + dyz)/2 − dz² is −0.01, with z along the axis of Vzz. These counts move charge from anions to cations, so they compare only between sites with like neighbours, and to about 0.03 electron. A positive imbalance makes Vzz more positive, but uneven p orbitals, which aren't counted, often outweigh it.", "The isomer shift is against Ir metal, from the density at the nucleus by a straight line that is fitted to the measured shifts of 7 sites. So few sites make the known error itself unsure, and five of them are complex ions, which we calculated in salts of our own choice."]}, "run_times": {"this_property": ["r²SCAN single point with electric field gradients (16 atoms, 350 k-points): 4.1 min on 4 vCPUs (Intel Xeon).", "r²SCAN single point with electric field gradients on a coarser k-mesh as a check (16 atoms, 160 k-points): 57 s on 4 vCPUs (Intel Xeon).", "r²SCAN single point (16 atoms, 160 k-points): 22 s on 16 vCPUs (AMD EPYC).", "Together these used 26 vCPU-minutes."]}}